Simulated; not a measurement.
{"formula": "MgZn7", "space_group": "Fm-3m", "property": "relaxed structure and formation energy", "method": {"name": "r²SCAN", "program": "dft", "known_error": "On alloys and other crystals with few anions or none in our tests, it missed measured formation enthalpies by 0.05 eV per atom and volumes by 1.5% on average. Its competing phases and elements may have used any of our builds. Put on one zero, their energies agreed within 0.13 meV per atom in nine of ten, but about one magnetic run in fifty ended in another state."}, "notes": ["A learned potential took the relaxation's first steps, and DFT finished it. No distortion of lower symmetry was looked for, except any that an order of spins or orbitals brings, so the crystal may be unstable against one.", "The hull is built from a list of measured and predicted phases of these elements, in the same method. Most of those were relaxed by a learned potential and then loosely by DFT, which in a few left the potential's cell as it was.", "The states at the Fermi level are averaged over about 0.1 eV.", "A label such as Zn1 counts that element's sites, in the structure's order.", "The formation energy is relative to hcp Mg and hcp Zn.", "Our list of phases has no other structure of this formula, so none was compared."], "values": {"formation_energy_eV_per_atom": 0.025, "energy_above_hull_meV_per_atom": 93, "cohesive_energy_eV_per_atom": 1.48, "band_gap_eV": 0.0, "states_at_fermi_level_per_eV_per_atom": 0.29, "unenhanced_sommerfeld_coefficient_mJ_per_K2_per_mol_of_atoms": 0.69, "density_g_per_cm3": 6.65, "volume_Å3_per_atom": 15.05, "magnetic_order": "none", "dimensions_of_bonding": 3, "is_polar": false, "nearest_neighbours_Å": {"Mg–Zn": 2.77, "Zn–Zn": 2.77}, "neighbours": {"Mg": "12 Zn at 2.77 Å [cuboctahedron]", "Zn1": "12 Zn at 2.77 Å [cuboctahedron]", "Zn2": "10 Zn at 2.77 Å and 2 Mg at 2.77 Å [cuboctahedron]"}, "lowest_mixture_of_other_formulas": [{"formula": "Mg2Zn11", "space_group": "Pm-3", "share_of_atoms": 0.812, "formation_energy_eV_per_atom": -0.084, "structure_is_from": "the Materials Project"}, {"formula": "Zn", "share_of_atoms": 0.188}], "energy_above_that_mixture_meV_per_atom": 93}, "structure": {"cell": {"a": 7.838}, "sites": [["Mg", "4a", 0, 0, 0], ["Zn", "4b", 0.5, 0.5, 0.5], ["Zn", "24d", 0, 0.25, 0.25]], "relaxed_in": "r²SCAN", "before_relaxation": {"source": "a calculated one from the Alexandria database", "space_group": "Fm-3m", "cell": {"a": 7.978}, "sites": [["Mg", "4a", 0, 0, 0], ["Zn", "4b", 0.5, 0.5, 0.5], ["Zn", "24d", 0, 0.25, 0.25]]}}, "notes_on_the_results": {"notes": ["No lower state came from starting with parallel spins."]}, "run_times": {"relaxation_and_ground_state": ["The learned potential PET-MAD, first guess at the structure, which DFT may not use (8 atoms): 13 s on 4 vCPUs (AMD EPYC).", "r²SCAN single point, 5 runs (8 atoms): from 5 s to 7 s (both of those: 7×7×7 k-mesh, spin-polarised, light settings) on 4 vCPUs (AMD EPYC), summing to 30 s.", "r²SCAN relaxation (8 atoms, 7×7×7 k-mesh, 2 steps): 6 s on 4 vCPUs (AMD EPYC).", "r²SCAN single point with band energies (8 atoms, 7×7×7 k-mesh, bands at 72 k-points): 10 s on 4 vCPUs (AMD EPYC).", "Together these used 3.9 vCPU-minutes."]}}